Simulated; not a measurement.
{"material": "amorphous Mg₀.₇Hf₀.₃O₁.₃ on Si", "family": "amorphous insulators on silicon, germanium and other cubic channels", "design": {"channel": "Si", "host": "Mg", "guest": "Hf", "share": 0.3, "nitrogen": 0}, "what": "one periodic stack of amorphous Mg₀.₇Hf₀.₃O₁.₃ and Si(001), with two interfaces", "formula": "Hf17Mg39O89Si88", "method": "A stack is periodic, with two abrupt interfaces on Si(001), and has no native oxide, interlayer, hydrogen or fixed charge. The insulator has just enough extra anions to take the electrons of the faces' cut bonds. The insulator was melted and quenched between the faces by the learned potential PET-MAD, with every mass set to 25 u, under restraints that keep the channel whole, its back bonds free of anions, the anions apart and the film unpolarised. Then r²SCAN relaxed it for up to about eight steps at one k-point, with the channel's inner planes held, and lined up the two sides by the potentials at their atoms. The insulator's edges are medians over 6 cells of the glass alone, which PET-MAD quenched and r²SCAN relaxed. They are from PBE0 with 1/ε∞ of exact exchange, in one snapshot of PET-MAD's zero-point and 300 K vibrations. The channel's edges are HSE06's at r²SCAN's lattice, with the valence edge raised as spin–orbit coupling raises r²SCAN's. The code is our DFT code, but for the channel's lattice and spin–orbit shift and the glass's ε∞, which are VASP's.", "check_against_measurements": {"summary": "This method failed its check, against internal photoemission from one group on 12 channels and photoemission from seven groups on silicon. Between channels, a change in the insulator's conduction edge over the channel's valence edge was 0.68 eV off (root mean square), where 0.5 was allowed and predicting no change gives 0.70. A change of insulator was 0.69 eV off for electrons, against 0.64, and 0.87 for holes, against 0.92. Without silica, both were about twice as far off as predicting no change. Against internal photoemission, the conduction edges of insulators other than silica lay 0.5 eV too low on silicon, on average, and 0.5 eV too high on germanium. Barriers for holes were 0.7 eV too high on average, and Al₂O₃'s and HfO₂'s on silicon 0.9 to 2.3 eV too high. Nine of the alloy channels weren't compared, SiGe among them. The channel's gap, which the barrier for electrons subtracts, is unchecked, as are the density, the permittivity and the bonds.", "properties": {}}, "caveats": ["The potential feels no long-range field, and it sets where the ions near the interface end up, and so the interface's dipole. Melting eight pairs again in r²SCAN moved their mean barriers by up to 0.7 eV, and the standard errors leave that out.", "A stack has a gap if r²SCAN gives it over 0.3 eV at its one k-point. The others are averaged in, and the mean is unsound if they are the majority.", "By our own rule, a cell is partly crystallised if its cations' strongest Bragg peak is over half a perfect crystal's. Glassy ones have 0.15 to 0.4 of it, and some lie between.", "The hybrid's gaps of these glasses can miss those of real films by about 2 eV either way. Silica's is 9.9 eV against a measured 8.9 (Afanas'ev and Stesmans, 2000)."], "against_photoemission": "This very pair wasn't compared. In the check's MgO on Si, the insulator's conduction edge over the channel's valence edge is 0.80 eV below one group's measured value, and the barrier for holes is 0.31 eV above what follows from that group's gap of the insulator. This design may miss by another amount.", "this_stack": {"electron_barrier_ev": 1.599, "hole_barrier_ev": 3.283, "r2scan_gap_at_one_k_point_ev": 1.038}, "mean_of_all_stacks": {"electron_barrier_ev": 1.671, "hole_barrier_ev": 3.21, "percent_with_a_gap": 90.0}, "partly_crystallised": false, "strongest_bragg_peak_of_the_cations": 0.25, "mean_atom_of_the_channel_faces": {"bonds_to_insulator_anions": 2.0, "bonds_to_insulator_cations": 0.125, "bonds_along_the_face": 0.0, "share_with_under_four_bonds": 0.0}, "largest_force_left_ev_angstrom": 0.048, "quench_ps": 13.8, "structure_from_learned_potential": {"lattice_angstrom": [[10.88, 0.0, 0.0], [0.0, 10.88, 0.0], [0.0, 0.0, 31.07]], "sites_fractional": [["Si", 0.0221, 0.015, 0.4365], ["Si", 0.2393, 0.2073, 0.4415], ["Si", 0.9729, 0.4752, 0.4364], ["Si", 0.2659, 0.7793, 0.439], ["Si", 0.4886, 0.9643, 0.4376], ["Si", 0.7665, 0.2708, 0.4386], ["Si", 0.5252, 0.5021, 0.4457], ["Si", 0.7269, 0.7109, 0.4343], ["Si", 0.1303, 0.3653, 0.3997], ["Si", 0.3799, 0.1123, 0.3945], ["Si", 0.1305, 0.879, 0.391], ["Si", 0.3731, 0.6164, 0.4021], ["Si", 0.624, 0.3734, 0.3942], ["Si", 0.8741, 0.1237, 0.396], ["Si", 0.6237, 0.8599, 0.3924], ["Si", 0.8726, 0.6132, 0.3901], ["Si", 0.0009, 0.2497, 0.352], ["Si", 0.2524, 0.0014, 0.3479], ["Si", 0.9997, 0.7493, 0.3503], ["Si", 0.2492, 0.4971, 0.3543], ["Si", 0.4986, 0.2473, 0.3513], ["Si", 0.7486, 0.9971, 0.3516], ["Si", 0.4916, 0.7393, 0.3512], ["Si", 0.7443, 0.4948, 0.3479], ["Si", 0.125, 0.125, 0.3064], ["Si", 0.375, 0.375, 0.3064], ["Si", 0.125, 0.625, 0.3064], ["Si", 0.375, 0.875, 0.3064], ["Si", 0.625, 0.125, 0.3064], ["Si", 0.875, 0.375, 0.3064], ["Si", 0.625, 0.625, 0.3064], ["Si", 0.875, 0.875, 0.3064], ["Si", 0.0, 0.0, 0.2626], ["Si", 0.25, 0.25, 0.2626], ["Si", 0.0, 0.5, 0.2626], ["Si", 0.25, 0.75, 0.2626], ["Si", 0.5, 0.0, 0.2626], ["Si", 0.75, 0.25, 0.2626], ["Si", 0.5, 0.5, 0.2626], ["Si", 0.75, 0.75, 0.2626], ["Si", 0.125, 0.375, 0.2189], ["Si", 0.375, 0.125, 0.2189], ["Si", 0.125, 0.875, 0.2189], ["Si", 0.375, 0.625, 0.2189], ["Si", 0.625, 0.375, 0.2189], ["Si", 0.875, 0.125, 0.2189], ["Si", 0.625, 0.875, 0.2189], ["Si", 0.875, 0.625, 0.2189], ["Si", 0.0, 0.25, 0.1751], ["Si", 0.25, 0.0, 0.1751], ["Si", 0.0, 0.75, 0.1751], ["Si", 0.25, 0.5, 0.1751], ["Si", 0.5, 0.25, 0.1751], ["Si", 0.75, 0.0, 0.1751], ["Si", 0.5, 0.75, 0.1751], ["Si", 0.75, 0.5, 0.1751], ["Si", 0.125, 0.125, 0.1313], ["Si", 0.375, 0.375, 0.1313], ["Si", 0.125, 0.625, 0.1313], ["Si", 0.375, 0.875, 0.1313], ["Si", 0.625, 0.125, 0.1313], ["Si", 0.875, 0.375, 0.1313], ["Si", 0.625, 0.625, 0.1313], ["Si", 0.875, 0.875, 0.1313], ["Si", 0.9999, 0.0039, 0.0866], ["Si", 0.2459, 0.2508, 0.0861], ["Si", 0.9994, 0.5064, 0.085], ["Si", 0.2532, 0.7447, 0.0867], ["Si", 0.5002, 0.0021, 0.0865], ["Si", 0.7534, 0.2468, 0.0888], ["Si", 0.5, 0.5038, 0.0893], ["Si", 0.7478, 0.7539, 0.0856], ["Si", 0.1299, 0.3833, 0.0404], ["Si", 0.3713, 0.1239, 0.0423], ["Si", 0.124, 0.8708, 0.0454], ["Si", 0.391, 0.6303, 0.0416], ["Si", 0.6263, 0.3756, 0.05], ["Si", 0.8814, 0.1369, 0.0411], ["Si", 0.6296, 0.8863, 0.0404], ["Si", 0.8697, 0.631, 0.0396], ["Si", 0.9741, 0.2938, 0.9969], ["Si", 0.2708, 0.9676, 0.0024], ["Si", 0.9783, 0.7801, 0.998], ["Si", 0.2906, 0.4808, 0.0006], ["Si", 0.4935, 0.2665, 0.0055], ["Si", 0.7688, 0.0027, 0.9968], ["Si", 0.4966, 0.7767, 0.9944], ["Si", 0.7504, 0.4839, 0.0016], ["O", 0.0673, 0.8121, 0.6339], ["Hf", 0.4873, 0.697, 0.7908], ["Mg", 0.8102, 0.6058, 0.7662], ["O", 0.208, 0.9917, 0.9558], ["Hf", 0.9372, 0.6217, 0.6643], ["Mg", 0.6614, 0.641, 0.9098], ["Hf", 0.7078, 0.5786, 0.5887], ["O", 0.8368, 0.4891, 0.6305], ["O", 0.9412, 0.2565, 0.7615], ["O", 0.5783, 0.4594, 0.6062], ["O", 0.8601, 0.3872, 0.9881], ["O", 0.9984, 0.0393, 0.9025], ["Mg", 0.7466, 0.9497, 0.491], ["O", 0.6471, 0.385, 0.6941], ["O", 0.0016, 0.5632, 0.4773], ["O", 0.5023, 0.4286, 0.4904], ["Hf", 0.4845, 0.8267, 0.5921], ["O", 0.8216, 0.97, 0.6386], ["Mg", 0.1613, 0.848, 0.9195], ["O", 0.4282, 0.3626, 0.7253], ["O", 0.2276, 0.5001, 0.864], ["Mg", 0.8707, 0.9211, 0.9222], ["Mg", 0.8074, 0.3516, 0.7283], ["Mg", 0.9646, 0.1653, 0.6066], ["O", 0.6911, 0.004, 0.8137], ["O", 0.9188, 0.0211, 0.7205], ["Hf", 0.4502, 0.9149, 0.696], ["Hf", 0.9361, 0.8794, 0.7643], ["Mg", 0.9166, 0.1983, 0.8961], ["Mg", 0.5532, 0.2277, 0.7104], ["O", 0.5411, 0.9952, 0.5823], ["O", 0.0729, 0.3023, 0.5851], ["O", 0.1113, 0.8509, 0.7716], ["O", 0.6204, 0.6451, 0.7508], ["O", 0.9369, 0.0252, 0.8073], ["O", 0.8753, 0.3687, 0.4525], ["Hf", 0.9037, 0.8701, 0.5851], ["O", 0.3653, 0.0078, 0.6463], ["O", 0.699, 0.2304, 0.4832], ["O", 0.0283, 0.7577, 0.9492], ["O", 0.2892, 0.6825, 0.7947], ["O", 0.017, 0.2606, 0.9476], ["Hf", 0.2091, 0.3937, 0.6231], ["Mg", 0.588, 0.4645, 0.7499], ["O", 0.8749, 0.8916, 0.9873], ["O", 0.3623, 0.2815, 0.6452], ["O", 0.2475, 0.0111, 0.8361], ["O", 0.1749, 0.1607, 0.7472], ["O", 0.0938, 0.0663, 0.6582], ["Mg", 0.9581, 0.6903, 0.8898], ["O", 0.4852, 0.0378, 0.8912], ["O", 0.1766, 0.4258, 0.7745], ["Mg", 0.5107, 0.2015, 0.4935], ["Mg", 0.5765, 0.4377, 0.8479], ["Hf", 0.1965, 0.9761, 0.6118], ["O", 0.305, 0.7898, 0.6897], ["Mg", 0.5423, 0.3979, 0.9349], ["Mg", 0.7346, 0.3233, 0.6402], ["O", 0.5396, 0.7551, 0.9448], ["Mg", 0.7572, 0.0814, 0.6903], ["Mg", 0.9486, 0.4391, 0.5817], ["Hf", 0.451, 0.15, 0.6072], ["O", 0.1229, 0.1157, 0.4558], ["Mg", 0.2983, 0.2416, 0.7057], ["O", 0.7808, 0.9535, 0.5512], ["Mg", 0.9751, 0.9224, 0.6722], ["O", 0.4005, 0.3802, 0.9853], ["O", 0.769, 0.2176, 0.862], ["O", 0.9568, 0.9377, 0.4752], ["O", 0.87, 0.2326, 0.675], ["Hf", 0.3283, 0.5965, 0.9015], ["O", 0.9667, 0.7357, 0.5483], ["O", 0.669, 0.519, 0.9603], ["O", 0.6269, 0.6126, 0.4532], ["O", 0.0075, 0.2945, 0.8508], ["O", 0.5831, 0.7001, 0.5644], ["O", 0.4309, 0.0899, 0.7287], ["O", 0.4477, 0.867, 0.7614], ["Mg", 0.4659, 0.4179, 0.5533], ["O", 0.2373, 0.2418, 0.9026], ["O", 0.3785, 0.8717, 0.455], ["O", 0.4936, 0.535, 0.8979], ["O", 0.0814, 0.5468, 0.6214], ["O", 0.4789, 0.5055, 0.801], ["O", 0.3485, 0.2296, 0.8093], ["O", 0.3121, 0.7775, 0.8909], ["Mg", 0.2134, 0.7391, 0.7403], ["O", 0.8893, 0.779, 0.7032], ["Hf", 0.025, 0.1783, 0.708], ["O", 0.2795, 0.1059, 0.5767], ["O", 0.7962, 0.7807, 0.8935], ["O", 0.7472, 0.0439, 0.9462], ["Mg", 0.5854, 0.0088, 0.7643], ["O", 0.1157, 0.6331, 0.6991], ["O", 0.1728, 0.7579, 0.4792], ["O", 0.8085, 0.722, 0.6227], ["O", 0.6367, 0.9457, 0.7075], ["O", 0.9014, 0.5137, 0.7146], ["O", 0.3143, 0.2291, 0.4864], ["O", 0.2446, 0.539, 0.9549], ["Hf", 0.9902, 0.7446, 0.488], ["Mg", 0.1429, 0.5621, 0.8137], ["Mg", 0.1316, 0.1301, 0.9322], ["O", 0.7262, 0.5164, 0.8678], ["O", 0.2957, 0.8077, 0.5978], ["Mg", 0.7088, 0.0668, 0.5951], ["O", 0.377, 0.8683, 0.9893], ["O", 0.7927, 0.4737, 0.5473], ["O", 0.9764, 0.5124, 0.8908], ["O", 0.0324, 0.0052, 0.5799], ["Mg", 0.1012, 0.2718, 0.7958], ["O", 0.8017, 0.225, 0.5875], ["O", 0.1324, 0.3288, 0.6834], ["Mg", 0.7211, 0.3065, 0.5397], ["Hf", 0.875, 0.4434, 0.8421], ["O", 0.3245, 0.5358, 0.6442], ["O", 0.6924, 0.1681, 0.7476], ["O", 0.963, 0.5572, 0.8034], ["Mg", 0.1132, 0.3875, 0.8959], ["Mg", 0.6254, 0.1466, 0.9084], ["Mg", 0.4754, 0.8607, 0.8953], ["O", 0.6071, 0.1631, 0.6475], ["Mg", 0.3044, 0.0745, 0.7785], ["Mg", 0.2178, 0.2443, 0.541], ["Mg", 0.7221, 0.8241, 0.671], ["Mg", 0.0796, 0.4679, 0.7252], ["Mg", 0.3506, 0.3929, 0.7824], ["O", 0.5712, 0.2337, 0.963], ["O", 0.5677, 0.0214, 0.4774], ["O", 0.0778, 0.8108, 0.864], ["Mg", 0.7226, 0.8363, 0.8384], ["O", 0.7444, 0.4224, 0.7852], ["O", 0.5162, 0.2893, 0.8808], ["O", 0.5322, 0.2432, 0.556], ["Mg", 0.4774, 0.4328, 0.6622], ["O", 0.5435, 0.8013, 0.6504], ["O", 0.5538, 0.7668, 0.8449], ["O", 0.2967, 0.3876, 0.5672], ["Hf", 0.373, 0.1727, 0.869], ["Mg", 0.2314, 0.8257, 0.8295], ["Hf", 0.2173, 0.6858, 0.6445], ["O", 0.7946, 0.7734, 0.4757], ["Mg", 0.0651, 0.9878, 0.8475], ["Hf", 0.7993, 0.1485, 0.8025], ["O", 0.8231, 0.7705, 0.7932]]}, "structure_after_r2scan": {"lattice_angstrom": [[10.88, 0.0, 0.0], [0.0, 10.88, 0.0], [0.0, 0.0, 31.07]], "sites_fractional": [["Si", 0.0222, 0.0151, 0.4357], ["Si", 0.2355, 0.212, 0.4416], ["Si", 0.9682, 0.4776, 0.4373], ["Si", 0.2611, 0.7796, 0.4381], ["Si", 0.4817, 0.9673, 0.4372], ["Si", 0.7618, 0.2727, 0.4393], ["Si", 0.5219, 0.5075, 0.4449], ["Si", 0.7249, 0.7148, 0.4344], ["Si", 0.1273, 0.369, 0.4004], ["Si", 0.3766, 0.1167, 0.3946], ["Si", 0.129, 0.8798, 0.3901], ["Si", 0.3704, 0.6183, 0.4019], ["Si", 0.6217, 0.3759, 0.3946], ["Si", 0.8707, 0.1241, 0.3971], ["Si", 0.6212, 0.8635, 0.3927], ["Si", 0.8707, 0.6157, 0.3906], ["Si", 0.9996, 0.2497, 0.3525], ["Si", 0.2524, 0.0019, 0.3477], ["Si", 0.999, 0.7489, 0.3501], ["Si", 0.2482, 0.4974, 0.3538], ["Si", 0.4987, 0.2482, 0.3511], ["Si", 0.7483, 0.9977, 0.3516], ["Si", 0.4911, 0.7397, 0.3513], ["Si", 0.7438, 0.4951, 0.3481], ["Si", 0.125, 0.125, 0.3064], ["Si", 0.375, 0.375, 0.3064], ["Si", 0.125, 0.625, 0.3064], ["Si", 0.375, 0.875, 0.3064], ["Si", 0.625, 0.125, 0.3064], ["Si", 0.875, 0.375, 0.3064], ["Si", 0.625, 0.625, 0.3064], ["Si", 0.875, 0.875, 0.3064], ["Si", 0.0, 0.0, 0.2626], ["Si", 0.25, 0.25, 0.2626], ["Si", 0.0, 0.5, 0.2626], ["Si", 0.25, 0.75, 0.2626], ["Si", 0.5, 0.0, 0.2626], ["Si", 0.75, 0.25, 0.2626], ["Si", 0.5, 0.5, 0.2626], ["Si", 0.75, 0.75, 0.2626], ["Si", 0.125, 0.375, 0.2189], ["Si", 0.375, 0.125, 0.2189], ["Si", 0.125, 0.875, 0.2189], ["Si", 0.375, 0.625, 0.2189], ["Si", 0.625, 0.375, 0.2189], ["Si", 0.875, 0.125, 0.2189], ["Si", 0.625, 0.875, 0.2189], ["Si", 0.875, 0.625, 0.2189], ["Si", 0.0, 0.25, 0.1751], ["Si", 0.25, 0.0, 0.1751], ["Si", 0.0, 0.75, 0.1751], ["Si", 0.25, 0.5, 0.1751], ["Si", 0.5, 0.25, 0.1751], ["Si", 0.75, 0.0, 0.1751], ["Si", 0.5, 0.75, 0.1751], ["Si", 0.75, 0.5, 0.1751], ["Si", 0.125, 0.125, 0.1313], ["Si", 0.375, 0.375, 0.1313], ["Si", 0.125, 0.625, 0.1313], ["Si", 0.375, 0.875, 0.1313], ["Si", 0.625, 0.125, 0.1313], ["Si", 0.875, 0.375, 0.1313], ["Si", 0.625, 0.625, 0.1313], ["Si", 0.875, 0.875, 0.1313], ["Si", 0.0005, 0.003, 0.0865], ["Si", 0.2465, 0.2506, 0.0859], ["Si", 0.0013, 0.5051, 0.085], ["Si", 0.2536, 0.744, 0.0866], ["Si", 0.4999, 0.0014, 0.0866], ["Si", 0.7544, 0.246, 0.0889], ["Si", 0.498, 0.505, 0.089], ["Si", 0.7487, 0.7529, 0.0864], ["Si", 0.1318, 0.3831, 0.0392], ["Si", 0.3701, 0.1223, 0.042], ["Si", 0.1248, 0.8696, 0.0453], ["Si", 0.387, 0.6285, 0.0395], ["Si", 0.627, 0.3769, 0.0513], ["Si", 0.8815, 0.1347, 0.0405], ["Si", 0.6287, 0.8828, 0.0412], ["Si", 0.8714, 0.6308, 0.0407], ["Si", 0.9752, 0.2929, 0.997], ["Si", 0.2701, 0.9657, 0.0015], ["Si", 0.9804, 0.7769, 0.9983], ["Si", 0.2906, 0.4784, 0.9964], ["Si", 0.4939, 0.2679, 0.0079], ["Si", 0.7697, 0.9957, 0.9979], ["Si", 0.4956, 0.7754, 0.9947], ["Si", 0.753, 0.4833, 0.0033], ["O", 0.0589, 0.8301, 0.6357], ["Hf", 0.4871, 0.7052, 0.7925], ["Mg", 0.8009, 0.6187, 0.7637], ["O", 0.2017, 0.9863, 0.9553], ["Hf", 0.9292, 0.6329, 0.6638], ["Mg", 0.6734, 0.6409, 0.9109], ["Hf", 0.7014, 0.5932, 0.5879], ["O", 0.8307, 0.5015, 0.6281], ["O", 0.9379, 0.2769, 0.7637], ["O", 0.5712, 0.4754, 0.6056], ["O", 0.8617, 0.3869, 0.989], ["O", 0.9901, 0.0526, 0.9018], ["Mg", 0.7221, 0.9445, 0.494], ["O", 0.6346, 0.3988, 0.6937], ["O", 0.9949, 0.5641, 0.4788], ["O", 0.4952, 0.438, 0.4901], ["Hf", 0.4756, 0.8414, 0.5941], ["O", 0.8139, 0.9836, 0.6392], ["Mg", 0.1706, 0.8322, 0.9214], ["O", 0.426, 0.3837, 0.7338], ["O", 0.2648, 0.4776, 0.8559], ["Mg", 0.8722, 0.9281, 0.9217], ["Mg", 0.7929, 0.362, 0.7277], ["Mg", 0.957, 0.18, 0.6058], ["O", 0.6921, 0.0143, 0.815], ["O", 0.9101, 0.0369, 0.7237], ["Hf", 0.4449, 0.9251, 0.6986], ["Hf", 0.9359, 0.8853, 0.7647], ["Mg", 0.9239, 0.2152, 0.8924], ["Mg", 0.5345, 0.2415, 0.7121], ["O", 0.53, 0.0102, 0.5845], ["O", 0.0643, 0.3189, 0.5857], ["O", 0.11, 0.8552, 0.7731], ["O", 0.6139, 0.658, 0.75], ["O", 0.9402, 0.0303, 0.808], ["O", 0.872, 0.3693, 0.4532], ["Hf", 0.8997, 0.8839, 0.586], ["O", 0.3576, 0.0205, 0.6493], ["O", 0.6903, 0.2361, 0.4838], ["O", 0.0325, 0.7457, 0.9503], ["O", 0.2888, 0.6828, 0.7963], ["O", 0.0183, 0.2668, 0.9472], ["Hf", 0.2004, 0.4093, 0.6249], ["Mg", 0.5791, 0.4776, 0.7507], ["O", 0.8793, 0.8896, 0.9862], ["O", 0.3545, 0.3014, 0.6508], ["O", 0.2499, 0.0177, 0.8361], ["O", 0.1691, 0.1733, 0.7461], ["O", 0.0796, 0.0833, 0.6587], ["Mg", 0.9603, 0.697, 0.8876], ["O", 0.4729, 0.0302, 0.8942], ["O", 0.1838, 0.4289, 0.7709], ["Mg", 0.5017, 0.2044, 0.4958], ["Mg", 0.6107, 0.4341, 0.846], ["Hf", 0.1881, 0.9911, 0.6145], ["O", 0.2978, 0.7996, 0.6922], ["Mg", 0.5544, 0.3919, 0.9349], ["Mg", 0.7274, 0.3381, 0.6402], ["O", 0.5446, 0.7513, 0.9459], ["Mg", 0.7452, 0.0958, 0.6904], ["Mg", 0.9445, 0.4594, 0.5795], ["Hf", 0.4401, 0.1661, 0.6113], ["O", 0.1211, 0.118, 0.4544], ["Mg", 0.2682, 0.315, 0.7179], ["O", 0.7736, 0.9633, 0.5519], ["Mg", 0.9638, 0.9393, 0.6738], ["O", 0.404, 0.3785, 0.9853], ["O", 0.7937, 0.2575, 0.8509], ["O", 0.9662, 0.9344, 0.4749], ["O", 0.8585, 0.2474, 0.6766], ["Hf", 0.3498, 0.584, 0.8954], ["O", 0.9627, 0.7462, 0.55], ["O", 0.6762, 0.5168, 0.9607], ["O", 0.624, 0.6172, 0.4529], ["O", 0.0304, 0.3049, 0.8513], ["O", 0.5776, 0.72, 0.5653], ["O", 0.4357, 0.0934, 0.7334], ["O", 0.4442, 0.8718, 0.7638], ["Mg", 0.458, 0.429, 0.553], ["O", 0.2455, 0.2381, 0.906], ["O", 0.3728, 0.8732, 0.4539], ["O", 0.5169, 0.5302, 0.8974], ["O", 0.0753, 0.5634, 0.6209], ["O", 0.492, 0.5186, 0.8077], ["O", 0.3316, 0.2396, 0.8114], ["O", 0.3167, 0.7641, 0.89], ["Mg", 0.2085, 0.7387, 0.742], ["O", 0.8834, 0.7927, 0.7043], ["Hf", 0.0176, 0.1963, 0.7078], ["O", 0.2706, 0.1229, 0.5801], ["O", 0.7997, 0.7856, 0.8941], ["O", 0.7381, 0.0352, 0.9477], ["Mg", 0.582, 0.0186, 0.766], ["O", 0.1033, 0.6434, 0.7003], ["O", 0.1698, 0.7533, 0.4784], ["O", 0.8015, 0.7351, 0.6234], ["O", 0.6335, 0.9552, 0.7092], ["O", 0.8781, 0.5271, 0.7118], ["O", 0.3065, 0.2357, 0.4873], ["O", 0.2539, 0.5221, 0.9469], ["Hf", 0.9871, 0.7474, 0.4895], ["Mg", 0.1382, 0.558, 0.8181], ["Mg", 0.1288, 0.1304, 0.9331], ["O", 0.7604, 0.5203, 0.8699], ["O", 0.2871, 0.822, 0.6], ["Mg", 0.6989, 0.0787, 0.5955], ["O", 0.3776, 0.8687, 0.9866], ["O", 0.7822, 0.4875, 0.5458], ["O", 0.0234, 0.535, 0.8731], ["O", 0.0271, 0.0192, 0.58], ["Mg", 0.1175, 0.2752, 0.7969], ["O", 0.7918, 0.2364, 0.5879], ["O", 0.113, 0.3529, 0.6849], ["Mg", 0.7125, 0.3184, 0.5397], ["Hf", 0.8884, 0.4414, 0.8346], ["O", 0.3161, 0.5512, 0.6458], ["O", 0.6877, 0.1847, 0.7474], ["O", 0.9708, 0.5508, 0.7904], ["Mg", 0.1369, 0.3925, 0.8946], ["Mg", 0.6053, 0.1297, 0.9167], ["Mg", 0.4754, 0.8543, 0.897], ["O", 0.5978, 0.1752, 0.6495], ["Mg", 0.2998, 0.086, 0.7768], ["Mg", 0.2117, 0.2577, 0.543], ["Mg", 0.7155, 0.8359, 0.6717], ["Mg", 0.0487, 0.4893, 0.7343], ["Mg", 0.3511, 0.4151, 0.7956], ["O", 0.5758, 0.2324, 0.9664], ["O", 0.5552, 0.0233, 0.4788], ["O", 0.0812, 0.8221, 0.8664], ["Mg", 0.724, 0.845, 0.8394], ["O", 0.738, 0.441, 0.7857], ["O", 0.5271, 0.2783, 0.8812], ["O", 0.5224, 0.2541, 0.5579], ["Mg", 0.4724, 0.4518, 0.6619], ["O", 0.5364, 0.814, 0.6518], ["O", 0.5582, 0.7715, 0.8464], ["O", 0.2911, 0.3994, 0.5697], ["Hf", 0.3712, 0.17, 0.8688], ["Mg", 0.2304, 0.8308, 0.829], ["Hf", 0.2083, 0.7006, 0.6463], ["O", 0.7903, 0.7779, 0.4764], ["Mg", 0.0671, 0.9954, 0.849], ["Hf", 0.8049, 0.1539, 0.798], ["O", 0.8272, 0.7753, 0.7955]]}, "definitions": "The barrier for holes is the channel's valence edge less the insulator's, and that for electrons is the insulator's conduction edge less the channel's. By our own rule, the glass's valence edge passes over one filled level for every 20 anions, which in oxides usually puts it 0.2 to 0.7 eV under the highest, and with nitrogen can put it further. Its conduction edge passes over up to as many empty levels that are spread over fewer than ten atoms.", "run_times": ["r²SCAN and HSE06 on the channel's crystal in our DFT code (8 atoms): 26 s on 16 vCPUs (Intel Xeon).", "melt, quench and vibrations of the glass with PET-MAD, 6 runs (115 atoms): 2,476 to 5,601 s each on 4 vCPUs (AMD EPYC).", "r²SCAN relaxation of the glass in our DFT code, 6 runs (115 atoms): 113 to 581 s each on 16 vCPUs (AMD EPYC, Intel Xeon).", "levels of the glass in our DFT code, once with HSE06 and twice with dielectric-dependent PBE0, 6 runs (115 atoms): 352 to 670 s each on 16 vCPUs (AMD EPYC, Intel Xeon).", "melt and quench of the insulator on the channel with PET-MAD, 10 runs (233 atoms): 897 to 1,316 s each on 16 vCPUs (AMD EPYC, Intel Xeon).", "r²SCAN relaxation of the stack in our DFT code, 10 runs (233 atoms): 163 to 387 s each on 16 vCPUs (AMD EPYC, Intel Xeon)."]}